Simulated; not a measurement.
{"material": "amorphous Y₀.₇Ti₀.₃O₁.₆₅ on 4H-SiC", "family": "amorphous insulators on GaN and silicon carbide", "design": {"channel": "4H-SiC", "host": "Y", "guest": "Ti", "share": 0.3, "nitrogen": 0}, "what": "one periodic stack of amorphous Y₀.₇Ti₀.₃O₁.₆₅ and 4H-SiC(0001), with two interfaces", "formula": "Ti11Y26C120H24O73Si120", "method": "Quenched from the melt with the learned potential PET-MAD, and partly relaxed in r²SCAN with the channel's inner planes held. The barriers use this stack's line-up, HSE06 edges for the channel, and dielectric-dependent PBE0 edges for the vibrating glass. The channel is two mirrored halves, whose backs are capped with hydrogen and face each other across a gap.", "check_against_measurements": {"summary": "Barriers for holes were compared with 18 photoemission values from three groups, mostly of simple oxides on GaN. A change of insulator within one group's values was 0.63 eV off, against 1.03 eV for predicting no change, but among the metal oxides alone it was hardly better than predicting no change. Barriers for electrons failed the same check (1.6 eV off, no better than no change), and oxynitrides, the interface's own dipole and the other properties are unchecked.", "properties": {"barrier for holes": {"bar": "missed, with an error in a change of 0.63 eV, where 0.5 was allowed and predicting no change gives 1.03", "least_change_taken_as_resolved": "0.65 eV"}}, "failed": {"barrier for electrons": "an error in a change of 1.63 eV, against a bar of 0.50 and 1.60 for predicting no change"}}, "caveats": ["The hybrid's gaps of these glasses can miss those of real films by about 2 eV either way. Silica's is 9.9 eV against a measured 8.9 (Afanas'ev and Stesmans, 2000), and MgO's barriers on GaN are 2.3 eV for holes and 0.1 for electrons, against a measured 1.2 and 2.8 (Supardan and colleagues, 2019)."], "caution": "Some of these results are doubtful; see the notes after them.", "quench_ps": 13.8, "barriers_ev": {"electrons": -0.362, "holes": 2.754}, "r2scan_gap_at_one_k_point_ev": 1.569, "largest_force_left_ev_angstrom": 0.099, "structure_from_learned_potential": {"lattice_angstrom": [[9.228, 5.328, 0.0], [-9.228, 5.328, 0.0], [0.0, 0.0, 45.44]], "sites_fractional": [["Si", 0.9968, 0.4982, 0.6039], ["Si", 0.1681, 0.8347, 0.6034], ["Si", 0.002, 0.0039, 0.6041], ["Si", 0.1628, 0.3329, 0.6038], ["Si", 0.3364, 0.6657, 0.6027], ["Si", 0.3299, 0.1723, 0.6031], ["Si", 0.5086, 0.5054, 0.6027], ["Si", 0.6757, 0.8361, 0.6024], ["Si", 0.4981, 0.009, 0.6029], ["Si", 0.665, 0.3344, 0.6046], ["Si", 0.8355, 0.6679, 0.6039], ["Si", 0.8304, 0.1676, 0.6034], ["C", 0.1676, 0.6662, 0.5901], ["C", 0.3307, 0.0032, 0.5892], ["C", 0.1642, 0.1686, 0.5889], ["C", 0.3358, 0.4996, 0.5897], ["C", 0.5037, 0.8382, 0.591], ["C", 0.501, 0.3353, 0.5895], ["C", 0.6719, 0.67, 0.5885], ["C", 0.8364, 0.0036, 0.5891], ["C", 0.6659, 0.1703, 0.5892], ["C", 0.8322, 0.5005, 0.59], ["C", 0.0011, 0.8351, 0.5902], ["C", 0.998, 0.3343, 0.5895], ["Si", 0.1665, 0.6663, 0.5481], ["Si", 0.3326, 0.0006, 0.5478], ["Si", 0.1659, 0.1668, 0.5478], ["Si", 0.3335, 0.4994, 0.548], ["Si", 0.5009, 0.8344, 0.5482], ["Si", 0.5003, 0.3336, 0.5479], ["Si", 0.6678, 0.6671, 0.5474], ["Si", 0.8342, 0.0008, 0.5478], ["Si", 0.6666, 0.1677, 0.5478], ["Si", 0.8328, 0.4998, 0.5482], ["Si", 0.0, 0.8337, 0.5482], ["Si", 0.9996, 0.3335, 0.548], ["C", 0.1667, 0.5, 0.5339], ["C", 0.3333, 0.8333, 0.5339], ["C", 0.1667, 1.0, 0.5339], ["C", 0.3333, 0.3333, 0.5339], ["C", 0.5, 0.6667, 0.5339], ["C", 0.5, 0.1667, 0.5339], ["C", 0.6667, 0.5, 0.5339], ["C", 0.8333, 0.8333, 0.5339], ["C", 0.6667, 1.0, 0.5339], ["C", 0.8333, 0.3333, 0.5339], ["C", 0.0, 0.6667, 0.5339], ["C", 0.0, 0.1667, 0.5339], ["Si", 0.1667, 0.5, 0.4923], ["Si", 0.3333, 0.8333, 0.4923], ["Si", 0.1667, 1.0, 0.4923], ["Si", 0.3333, 0.3333, 0.4923], ["Si", 0.5, 0.6667, 0.4923], ["Si", 0.5, 0.1667, 0.4923], ["Si", 0.6667, 0.5, 0.4923], ["Si", 0.8333, 0.8333, 0.4923], ["Si", 0.6667, 1.0, 0.4923], ["Si", 0.8333, 0.3333, 0.4923], ["Si", 0.0, 0.6667, 0.4923], ["Si", 0.0, 0.1667, 0.4923], ["C", 0.1667, 0.6667, 0.4784], ["C", 0.3333, 0.0, 0.4784], ["C", 0.1667, 0.1667, 0.4784], ["C", 0.3333, 0.5, 0.4784], ["C", 0.5, 0.8333, 0.4784], ["C", 0.5, 0.3333, 0.4784], ["C", 0.6667, 0.6667, 0.4784], ["C", 0.8333, 0.0, 0.4784], ["C", 0.6667, 0.1667, 0.4784], ["C", 0.8333, 0.5, 0.4784], ["C", 0.0, 0.8333, 0.4784], ["C", 0.0, 0.3333, 0.4784], ["Si", 0.1667, 0.6667, 0.4368], ["Si", 0.3333, 0.0, 0.4368], ["Si", 0.1667, 0.1667, 0.4368], ["Si", 0.3333, 0.5, 0.4368], ["Si", 0.5, 0.8333, 0.4368], ["Si", 0.5, 0.3333, 0.4368], ["Si", 0.6667, 0.6667, 0.4368], ["Si", 0.8333, 0.0, 0.4368], ["Si", 0.6667, 0.1667, 0.4368], ["Si", 0.8333, 0.5, 0.4368], ["Si", 0.0, 0.8333, 0.4368], ["Si", 0.0, 0.3333, 0.4368], ["C", 1.0, 0.5, 0.4231], ["C", 0.1667, 0.8333, 0.4231], ["C", 0.0, 0.0, 0.4231], ["C", 0.1667, 0.3333, 0.4231], ["C", 0.3333, 0.6667, 0.4231], ["C", 0.3333, 0.1667, 0.4231], ["C", 0.5, 0.5, 0.4231], ["C", 0.6667, 0.8333, 0.4231], ["C", 0.5, 1.0, 0.4231], ["C", 0.6667, 0.3333, 0.4231], ["C", 0.8333, 0.6667, 0.4231], ["C", 0.8333, 0.1667, 0.4231], ["Si", 1.0, 0.5, 0.3814], ["Si", 0.1667, 0.8333, 0.3814], ["Si", 0.0, 0.0, 0.3814], ["Si", 0.1667, 0.3333, 0.3814], ["Si", 0.3333, 0.6667, 0.3814], ["Si", 0.3333, 0.1667, 0.3814], ["Si", 0.5, 0.5, 0.3814], ["Si", 0.6667, 0.8333, 0.3814], ["Si", 0.5, 1.0, 0.3814], ["Si", 0.6667, 0.3333, 0.3814], ["Si", 0.8333, 0.6667, 0.3814], ["Si", 0.8333, 0.1667, 0.3814], ["C", 0.1667, 0.6667, 0.3676], ["C", 0.3333, 0.0, 0.3676], ["C", 0.1667, 0.1667, 0.3676], ["C", 0.3333, 0.5, 0.3676], ["C", 0.5, 0.8333, 0.3676], ["C", 0.5, 0.3333, 0.3676], ["C", 0.6667, 0.6667, 0.3676], ["C", 0.8333, 0.0, 0.3676], ["C", 0.6667, 0.1667, 0.3676], ["C", 0.8333, 0.5, 0.3676], ["C", 0.0, 0.8333, 0.3676], ["C", 0.0, 0.3333, 0.3676], ["H", 0.1667, 0.6667, 0.344], ["H", 0.3333, 0.0, 0.344], ["H", 0.1667, 0.1667, 0.344], ["H", 0.3333, 0.5, 0.344], ["H", 0.5, 0.8333, 0.344], ["H", 0.5, 0.3333, 0.344], ["H", 0.6667, 0.6667, 0.344], ["H", 0.8333, 0.0, 0.344], ["H", 0.6667, 0.1667, 0.344], ["H", 0.8333, 0.5, 0.344], ["H", 0.0, 0.8333, 0.344], ["H", 0.0, 0.3333, 0.344], ["Si", 0.9981, 0.5033, 0.9995], ["Si", 0.1664, 0.8358, 0.0003], ["Si", 0.0052, 0.0048, 0.9998], ["Si", 0.1558, 0.3307, 0.0014], ["Si", 0.3334, 0.6661, 0.9978], ["Si", 0.3344, 0.1835, 0.0003], ["Si", 0.5126, 0.5081, 0.999], ["Si", 0.6698, 0.8417, 0.9967], ["Si", 0.4926, 0.0021, 0.9982], ["Si", 0.6651, 0.3344, 0.9993], ["Si", 0.836, 0.6786, 0.9992], ["Si", 0.829, 0.17, 0.0006], ["C", 0.1678, 0.668, 0.0131], ["C", 0.3307, 0.0077, 0.013], ["C", 0.1647, 0.171, 0.015], ["C", 0.3342, 0.499, 0.0117], ["C", 0.4986, 0.8358, 0.0115], ["C", 0.5045, 0.3404, 0.0143], ["C", 0.6696, 0.6764, 0.0134], ["C", 0.8356, 0.0049, 0.0128], ["C", 0.6615, 0.1665, 0.0136], ["C", 0.8322, 0.5053, 0.0125], ["C", 0.0022, 0.8378, 0.0143], ["C", 0.9947, 0.337, 0.0147], ["Si", 0.1671, 0.6667, 0.055], ["Si", 0.3331, 0.0016, 0.0549], ["Si", 0.1662, 0.167, 0.0559], ["Si", 0.334, 0.5, 0.0545], ["Si", 0.4999, 0.8336, 0.0542], ["Si", 0.5011, 0.3346, 0.0554], ["Si", 0.6672, 0.6687, 0.0549], ["Si", 0.8335, 0.0004, 0.0548], ["Si", 0.6654, 0.1663, 0.0551], ["Si", 0.833, 0.501, 0.0547], ["Si", 0.0002, 0.834, 0.0555], ["Si", 0.9989, 0.3339, 0.0558], ["C", 0.1667, 0.5, 0.0691], ["C", 0.3333, 0.8333, 0.0691], ["C", 0.1667, 1.0, 0.0691], ["C", 0.3333, 0.3333, 0.0691], ["C", 0.5, 0.6667, 0.0691], ["C", 0.5, 0.1667, 0.0691], ["C", 0.6667, 0.5, 0.0691], ["C", 0.8333, 0.8333, 0.0691], ["C", 0.6667, 1.0, 0.0691], ["C", 0.8333, 0.3333, 0.0691], ["C", 0.0, 0.6667, 0.0691], ["C", 0.0, 0.1667, 0.0691], ["Si", 0.1667, 0.5, 0.1108], ["Si", 0.3333, 0.8333, 0.1108], ["Si", 0.1667, 1.0, 0.1108], ["Si", 0.3333, 0.3333, 0.1108], ["Si", 0.5, 0.6667, 0.1108], ["Si", 0.5, 0.1667, 0.1108], ["Si", 0.6667, 0.5, 0.1108], ["Si", 0.8333, 0.8333, 0.1108], ["Si", 0.6667, 1.0, 0.1108], ["Si", 0.8333, 0.3333, 0.1108], ["Si", 0.0, 0.6667, 0.1108], ["Si", 0.0, 0.1667, 0.1108], ["C", 0.1667, 0.6667, 0.1247], ["C", 0.3333, 0.0, 0.1247], ["C", 0.1667, 0.1667, 0.1247], ["C", 0.3333, 0.5, 0.1247], ["C", 0.5, 0.8333, 0.1247], ["C", 0.5, 0.3333, 0.1247], ["C", 0.6667, 0.6667, 0.1247], ["C", 0.8333, 0.0, 0.1247], ["C", 0.6667, 0.1667, 0.1247], ["C", 0.8333, 0.5, 0.1247], ["C", 0.0, 0.8333, 0.1247], ["C", 0.0, 0.3333, 0.1247], ["Si", 0.1667, 0.6667, 0.1662], ["Si", 0.3333, 0.0, 0.1662], ["Si", 0.1667, 0.1667, 0.1662], ["Si", 0.3333, 0.5, 0.1662], ["Si", 0.5, 0.8333, 0.1662], ["Si", 0.5, 0.3333, 0.1662], ["Si", 0.6667, 0.6667, 0.1662], ["Si", 0.8333, 0.0, 0.1662], ["Si", 0.6667, 0.1667, 0.1662], ["Si", 0.8333, 0.5, 0.1662], ["Si", 0.0, 0.8333, 0.1662], ["Si", 0.0, 0.3333, 0.1662], ["C", 1.0, 0.5, 0.18], ["C", 0.1667, 0.8333, 0.18], ["C", 0.0, 0.0, 0.18], ["C", 0.1667, 0.3333, 0.18], ["C", 0.3333, 0.6667, 0.18], ["C", 0.3333, 0.1667, 0.18], ["C", 0.5, 0.5, 0.18], ["C", 0.6667, 0.8333, 0.18], ["C", 0.5, 1.0, 0.18], ["C", 0.6667, 0.3333, 0.18], ["C", 0.8333, 0.6667, 0.18], ["C", 0.8333, 0.1667, 0.18], ["Si", 1.0, 0.5, 0.2216], ["Si", 0.1667, 0.8333, 0.2216], ["Si", 0.0, 0.0, 0.2216], ["Si", 0.1667, 0.3333, 0.2216], ["Si", 0.3333, 0.6667, 0.2216], ["Si", 0.3333, 0.1667, 0.2216], ["Si", 0.5, 0.5, 0.2216], ["Si", 0.6667, 0.8333, 0.2216], ["Si", 0.5, 1.0, 0.2216], ["Si", 0.6667, 0.3333, 0.2216], ["Si", 0.8333, 0.6667, 0.2216], ["Si", 0.8333, 0.1667, 0.2216], ["C", 0.1667, 0.6667, 0.2355], ["C", 0.3333, 0.0, 0.2355], ["C", 0.1667, 0.1667, 0.2355], ["C", 0.3333, 0.5, 0.2355], ["C", 0.5, 0.8333, 0.2355], ["C", 0.5, 0.3333, 0.2355], ["C", 0.6667, 0.6667, 0.2355], ["C", 0.8333, 0.0, 0.2355], ["C", 0.6667, 0.1667, 0.2355], ["C", 0.8333, 0.5, 0.2355], ["C", 0.0, 0.8333, 0.2355], ["C", 0.0, 0.3333, 0.2355], ["H", 0.1667, 0.6667, 0.2591], ["H", 0.3333, 0.0, 0.2591], ["H", 0.1667, 0.1667, 0.2591], ["H", 0.3333, 0.5, 0.2591], ["H", 0.5, 0.8333, 0.2591], ["H", 0.5, 0.3333, 0.2591], ["H", 0.6667, 0.6667, 0.2591], ["H", 0.8333, 0.0, 0.2591], ["H", 0.6667, 0.1667, 0.2591], ["H", 0.8333, 0.5, 0.2591], ["H", 0.0, 0.8333, 0.2591], ["H", 0.0, 0.3333, 0.2591], ["O", 0.3296, 0.217, 0.9653], ["O", 0.6629, 0.3301, 0.9631], ["O", 0.1564, 0.2191, 0.8361], ["Ti", 0.55, 0.4082, 0.7251], ["Y", 0.5309, 0.8702, 0.6623], ["Y", 0.0737, 0.8995, 0.6739], ["O", 0.393, 0.6358, 0.749], ["O", 0.3562, 0.8118, 0.693], ["Ti", 0.0283, 0.818, 0.8841], ["Ti", 0.0675, 0.3493, 0.7176], ["Y", 0.8197, 0.4468, 0.6757], ["O", 0.971, 0.3092, 0.852], ["O", 0.3244, 0.6469, 0.9613], ["O", 0.1354, 0.4448, 0.9145], ["O", 0.0878, 0.3951, 0.7567], ["O", 0.7436, 0.4214, 0.8231], ["O", 0.4247, 0.3121, 0.7565], ["O", 0.987, 0.4976, 0.6401], ["O", 0.843, 0.7934, 0.8825], ["Y", 0.295, 0.8792, 0.7309], ["Y", 0.7953, 0.3385, 0.8672], ["O", 0.0471, 0.5255, 0.8001], ["O", 0.8331, 0.666, 0.6407], ["Ti", 0.5142, 0.6047, 0.7817], ["Ti", 0.117, 0.0504, 0.8197], ["Ti", 0.7047, 0.6878, 0.6682], ["O", 0.4893, 0.0225, 0.6389], ["O", 0.533, 0.5159, 0.963], ["O", 0.891, 0.3048, 0.7037], ["O", 0.824, 0.1836, 0.9644], ["O", 0.3368, 0.3717, 0.8969], ["O", 0.9788, 0.6765, 0.852], ["Y", 0.3983, 0.0132, 0.8688], ["Y", 0.7731, 0.5223, 0.934], ["Y", 0.2363, 0.0277, 0.9377], ["O", 0.1582, 0.3335, 0.6393], ["O", 0.827, 0.892, 0.7484], ["O", 0.5709, 0.5298, 0.8105], ["Y", 0.8936, 0.0849, 0.6736], ["Ti", 0.235, 0.5803, 0.7717], ["O", 0.478, 0.0056, 0.9624], ["O", 0.6877, 0.8595, 0.961], ["O", 0.1688, 0.8301, 0.9642], ["O", 0.0759, 0.1854, 0.7102], ["O", 0.5426, 0.6798, 0.6861], ["Y", 0.4568, 0.1706, 0.671], ["O", 0.1576, 0.9485, 0.8482], ["O", 0.9791, 0.6758, 0.9121], ["O", 0.6188, 0.5973, 0.748], ["Y", 0.0996, 0.25, 0.8822], ["O", 0.996, 0.4984, 0.9627], ["O", 0.9087, 0.6838, 0.7908], ["O", 0.2474, 0.8685, 0.9019], ["O", 0.4444, 0.1792, 0.9107], ["Y", 0.4893, 0.2844, 0.8033], ["O", 0.6127, 0.2793, 0.7094], ["Y", 0.7045, 0.1955, 0.7421], ["O", 0.5861, 0.1755, 0.7841], ["O", 0.3764, 0.8812, 0.8311], ["O", 0.8498, 0.8421, 0.6894], ["Y", 0.1698, 0.6773, 0.9317], ["Y", 0.3295, 0.4479, 0.9427], ["Y", 0.1702, 0.652, 0.6683], ["O", 0.1975, 0.4942, 0.6957], ["Ti", 0.9725, 0.3219, 0.9377], ["O", 0.6928, 0.8331, 0.6388], ["O", 0.3245, 0.1839, 0.6386], ["O", 0.7106, 0.556, 0.6967], ["Y", 0.635, 0.1497, 0.9318], ["Y", 0.78, 0.6663, 0.8394], ["O", 0.0937, 0.8882, 0.7428], ["O", 0.1256, 0.3206, 0.9653], ["O", 0.0144, 0.6784, 0.696], ["O", 0.9247, 0.155, 0.9149], ["Y", 0.0401, 0.3031, 0.8076], ["O", 0.527, 0.9635, 0.7453], ["O", 0.6303, 0.1248, 0.881], ["O", 0.7955, 0.4493, 0.7536], ["O", 0.8377, 0.3571, 0.9161], ["O", 0.6179, 0.8011, 0.7889], ["O", 0.2596, 0.0684, 0.7945], ["O", 0.7951, 0.1065, 0.7869], ["O", 0.3079, 0.5145, 0.799], ["Y", 0.1492, 0.7744, 0.8166], ["O", 0.5339, 0.5248, 0.6385], ["O", 0.004, 0.0062, 0.6403], ["O", 0.8415, 0.6979, 0.9635], ["O", 0.6594, 0.3311, 0.6411], ["Ti", 0.4739, 0.3251, 0.886], ["O", 0.2675, 0.7699, 0.7754], ["Y", 0.5229, 0.9524, 0.794], ["Y", 0.1917, 0.1202, 0.7452], ["Ti", 0.8637, 0.4993, 0.7911], ["O", 0.0837, 0.0107, 0.9031], ["O", 0.4144, 0.3487, 0.6978], ["Y", 0.8659, 0.9268, 0.9301], ["O", 0.6655, 0.4652, 0.8864], ["O", 0.3448, 0.662, 0.6392], ["O", 0.0262, 0.007, 0.964], ["O", 0.0461, 0.1172, 0.7825], ["O", 0.1684, 0.8293, 0.6397], ["O", 0.9056, 0.9062, 0.8185], ["O", 0.6891, 0.9962, 0.6965], ["Ti", 0.8452, 0.9657, 0.7845], ["Y", 0.3455, 0.4564, 0.6664], ["O", 0.2746, 0.0386, 0.7011], ["Y", 0.6048, 0.8118, 0.7279], ["Y", 0.8766, 0.709, 0.7362], ["O", 0.8186, 0.1594, 0.6388], ["O", 0.4418, 0.2315, 0.8511]]}, "structure_after_r2scan": {"lattice_angstrom": [[9.228, 5.328, 0.0], [-9.228, 5.328, 0.0], [0.0, 0.0, 45.44]], "sites_fractional": [["Si", 0.9949, 0.4952, 0.6035], ["Si", 0.1675, 0.8319, 0.6042], ["Si", 0.0023, 0.0002, 0.6042], ["Si", 0.161, 0.3306, 0.6034], ["Si", 0.335, 0.6625, 0.6029], ["Si", 0.3304, 0.173, 0.6032], ["Si", 0.5082, 0.5039, 0.6023], ["Si", 0.6745, 0.8349, 0.6031], ["Si", 0.4981, 0.0042, 0.6032], ["Si", 0.663, 0.3307, 0.6042], ["Si", 0.8348, 0.6657, 0.6036], ["Si", 0.8303, 0.1659, 0.6036], ["C", 0.1668, 0.6642, 0.5905], ["C", 0.3309, 0.002, 0.5902], ["C", 0.1637, 0.1664, 0.5891], ["C", 0.335, 0.4975, 0.5897], ["C", 0.5023, 0.8349, 0.5911], ["C", 0.5007, 0.3343, 0.5892], ["C", 0.6715, 0.6695, 0.5887], ["C", 0.8363, 0.0016, 0.5897], ["C", 0.6649, 0.1667, 0.5894], ["C", 0.8306, 0.4981, 0.59], ["C", 0.0014, 0.8325, 0.5903], ["C", 0.9968, 0.3322, 0.5892], ["Si", 0.1664, 0.6659, 0.5482], ["Si", 0.3325, 0.0005, 0.5481], ["Si", 0.1657, 0.1664, 0.5478], ["Si", 0.3334, 0.499, 0.5479], ["Si", 0.5008, 0.8339, 0.5482], ["Si", 0.5002, 0.3333, 0.5477], ["Si", 0.6679, 0.6673, 0.5474], ["Si", 0.8342, 0.0004, 0.548], ["Si", 0.6663, 0.1669, 0.5479], ["Si", 0.8324, 0.4993, 0.5481], ["Si", 0.0002, 0.8332, 0.5482], ["Si", 0.9992, 0.3329, 0.5478], ["C", 0.1667, 0.5, 0.5339], ["C", 0.3333, 0.8333, 0.5339], ["C", 0.1667, 1.0, 0.5339], ["C", 0.3333, 0.3333, 0.5339], ["C", 0.5, 0.6667, 0.5339], ["C", 0.5, 0.1667, 0.5339], ["C", 0.6667, 0.5, 0.5339], ["C", 0.8333, 0.8333, 0.5339], ["C", 0.6667, 1.0, 0.5339], ["C", 0.8333, 0.3333, 0.5339], ["C", 0.0, 0.6667, 0.5339], ["C", 0.0, 0.1667, 0.5339], ["Si", 0.1667, 0.5, 0.4923], ["Si", 0.3333, 0.8333, 0.4923], ["Si", 0.1667, 1.0, 0.4923], ["Si", 0.3333, 0.3333, 0.4923], ["Si", 0.5, 0.6667, 0.4923], ["Si", 0.5, 0.1667, 0.4923], ["Si", 0.6667, 0.5, 0.4923], ["Si", 0.8333, 0.8333, 0.4923], ["Si", 0.6667, 1.0, 0.4923], ["Si", 0.8333, 0.3333, 0.4923], ["Si", 0.0, 0.6667, 0.4923], ["Si", 0.0, 0.1667, 0.4923], ["C", 0.1667, 0.6667, 0.4784], ["C", 0.3333, 0.0, 0.4784], ["C", 0.1667, 0.1667, 0.4784], ["C", 0.3333, 0.5, 0.4784], ["C", 0.5, 0.8333, 0.4784], ["C", 0.5, 0.3333, 0.4784], ["C", 0.6667, 0.6667, 0.4784], ["C", 0.8333, 0.0, 0.4784], ["C", 0.6667, 0.1667, 0.4784], ["C", 0.8333, 0.5, 0.4784], ["C", 0.0, 0.8333, 0.4784], ["C", 0.0, 0.3333, 0.4784], ["Si", 0.1667, 0.6667, 0.4368], ["Si", 0.3333, 0.0, 0.4368], ["Si", 0.1667, 0.1667, 0.4368], ["Si", 0.3333, 0.5, 0.4368], ["Si", 0.5, 0.8333, 0.4368], ["Si", 0.5, 0.3333, 0.4368], ["Si", 0.6667, 0.6667, 0.4368], ["Si", 0.8333, 0.0, 0.4368], ["Si", 0.6667, 0.1667, 0.4368], ["Si", 0.8333, 0.5, 0.4368], ["Si", 0.0, 0.8333, 0.4368], ["Si", 0.0, 0.3333, 0.4368], ["C", 1.0, 0.5, 0.4231], ["C", 0.1667, 0.8333, 0.4231], ["C", 0.0, 0.0, 0.4231], ["C", 0.1667, 0.3333, 0.4231], ["C", 0.3333, 0.6667, 0.4231], ["C", 0.3333, 0.1667, 0.4231], ["C", 0.5, 0.5, 0.4231], ["C", 0.6667, 0.8333, 0.4231], ["C", 0.5, 1.0, 0.4231], ["C", 0.6667, 0.3333, 0.4231], ["C", 0.8333, 0.6667, 0.4231], ["C", 0.8333, 0.1667, 0.4231], ["Si", 1.0, 0.5, 0.3814], ["Si", 0.1667, 0.8333, 0.3814], ["Si", 0.0, 0.0, 0.3814], ["Si", 0.1667, 0.3333, 0.3814], ["Si", 0.3333, 0.6667, 0.3814], ["Si", 0.3333, 0.1667, 0.3814], ["Si", 0.5, 0.5, 0.3814], ["Si", 0.6667, 0.8333, 0.3814], ["Si", 0.5, 1.0, 0.3814], ["Si", 0.6667, 0.3333, 0.3814], ["Si", 0.8333, 0.6667, 0.3814], ["Si", 0.8333, 0.1667, 0.3814], ["C", 0.1667, 0.6667, 0.3676], ["C", 0.3333, 0.0, 0.3676], ["C", 0.1667, 0.1667, 0.3676], ["C", 0.3333, 0.5, 0.3676], ["C", 0.5, 0.8333, 0.3676], ["C", 0.5, 0.3333, 0.3676], ["C", 0.6667, 0.6667, 0.3676], ["C", 0.8333, 0.0, 0.3676], ["C", 0.6667, 0.1667, 0.3676], ["C", 0.8333, 0.5, 0.3676], ["C", 0.0, 0.8333, 0.3676], ["C", 0.0, 0.3333, 0.3676], ["H", 0.1667, 0.6667, 0.344], ["H", 0.3333, 0.0, 0.344], ["H", 0.1667, 0.1667, 0.344], ["H", 0.3333, 0.5, 0.344], ["H", 0.5, 0.8333, 0.344], ["H", 0.5, 0.3333, 0.344], ["H", 0.6667, 0.6667, 0.344], ["H", 0.8333, 0.0, 0.344], ["H", 0.6667, 0.1667, 0.344], ["H", 0.8333, 0.5, 0.344], ["H", 0.0, 0.8333, 0.344], ["H", 0.0, 0.3333, 0.344], ["Si", 0.9976, 0.498, 0.9993], ["Si", 0.1659, 0.8291, 0.0003], ["Si", 0.0067, 0.0005, 0.0002], ["Si", 0.1568, 0.3272, 0.0022], ["Si", 0.3345, 0.6603, 0.9981], ["Si", 0.3339, 0.1778, 0.0001], ["Si", 0.5115, 0.5039, 0.9995], ["Si", 0.6704, 0.8385, 0.9972], ["Si", 0.4924, 0.9974, 0.9986], ["Si", 0.664, 0.3279, 0.9992], ["Si", 0.8344, 0.6727, 0.9989], ["Si", 0.8303, 0.1657, 0.0011], ["C", 0.1679, 0.6629, 0.013], ["C", 0.3298, 0.0029, 0.0128], ["C", 0.1658, 0.1674, 0.0151], ["C", 0.3343, 0.495, 0.0125], ["C", 0.4989, 0.832, 0.0115], ["C", 0.504, 0.3355, 0.0141], ["C", 0.6697, 0.6729, 0.0134], ["C", 0.8369, 0.0013, 0.0129], ["C", 0.662, 0.162, 0.0137], ["C", 0.8315, 0.5007, 0.012], ["C", 0.0014, 0.832, 0.014], ["C", 0.995, 0.3334, 0.0149], ["Si", 0.1669, 0.6657, 0.0549], ["Si", 0.3327, 0.0009, 0.0549], ["Si", 0.1664, 0.1664, 0.056], ["Si", 0.3339, 0.4991, 0.0549], ["Si", 0.4999, 0.8329, 0.0543], ["Si", 0.5009, 0.3337, 0.0553], ["Si", 0.6673, 0.6682, 0.0549], ["Si", 0.8338, 0.9998, 0.0549], ["Si", 0.6653, 0.1655, 0.0552], ["Si", 0.8328, 0.5003, 0.0546], ["Si", 0.9999, 0.8328, 0.0553], ["Si", 0.9989, 0.3335, 0.0559], ["C", 0.1667, 0.5, 0.0691], ["C", 0.3333, 0.8333, 0.0691], ["C", 0.1667, 1.0, 0.0691], ["C", 0.3333, 0.3333, 0.0691], ["C", 0.5, 0.6667, 0.0691], ["C", 0.5, 0.1667, 0.0691], ["C", 0.6667, 0.5, 0.0691], ["C", 0.8333, 0.8333, 0.0691], ["C", 0.6667, 1.0, 0.0691], ["C", 0.8333, 0.3333, 0.0691], ["C", 0.0, 0.6667, 0.0691], ["C", 0.0, 0.1667, 0.0691], ["Si", 0.1667, 0.5, 0.1108], ["Si", 0.3333, 0.8333, 0.1108], ["Si", 0.1667, 1.0, 0.1108], ["Si", 0.3333, 0.3333, 0.1108], ["Si", 0.5, 0.6667, 0.1108], ["Si", 0.5, 0.1667, 0.1108], ["Si", 0.6667, 0.5, 0.1108], ["Si", 0.8333, 0.8333, 0.1108], ["Si", 0.6667, 1.0, 0.1108], ["Si", 0.8333, 0.3333, 0.1108], ["Si", 0.0, 0.6667, 0.1108], ["Si", 0.0, 0.1667, 0.1108], ["C", 0.1667, 0.6667, 0.1247], ["C", 0.3333, 0.0, 0.1247], ["C", 0.1667, 0.1667, 0.1247], ["C", 0.3333, 0.5, 0.1247], ["C", 0.5, 0.8333, 0.1247], ["C", 0.5, 0.3333, 0.1247], ["C", 0.6667, 0.6667, 0.1247], ["C", 0.8333, 0.0, 0.1247], ["C", 0.6667, 0.1667, 0.1247], ["C", 0.8333, 0.5, 0.1247], ["C", 0.0, 0.8333, 0.1247], ["C", 0.0, 0.3333, 0.1247], ["Si", 0.1667, 0.6667, 0.1662], ["Si", 0.3333, 0.0, 0.1662], ["Si", 0.1667, 0.1667, 0.1662], ["Si", 0.3333, 0.5, 0.1662], ["Si", 0.5, 0.8333, 0.1662], ["Si", 0.5, 0.3333, 0.1662], ["Si", 0.6667, 0.6667, 0.1662], ["Si", 0.8333, 0.0, 0.1662], ["Si", 0.6667, 0.1667, 0.1662], ["Si", 0.8333, 0.5, 0.1662], ["Si", 0.0, 0.8333, 0.1662], ["Si", 0.0, 0.3333, 0.1662], ["C", 1.0, 0.5, 0.18], ["C", 0.1667, 0.8333, 0.18], ["C", 0.0, 0.0, 0.18], ["C", 0.1667, 0.3333, 0.18], ["C", 0.3333, 0.6667, 0.18], ["C", 0.3333, 0.1667, 0.18], ["C", 0.5, 0.5, 0.18], ["C", 0.6667, 0.8333, 0.18], ["C", 0.5, 1.0, 0.18], ["C", 0.6667, 0.3333, 0.18], ["C", 0.8333, 0.6667, 0.18], ["C", 0.8333, 0.1667, 0.18], ["Si", 1.0, 0.5, 0.2216], ["Si", 0.1667, 0.8333, 0.2216], ["Si", 0.0, 0.0, 0.2216], ["Si", 0.1667, 0.3333, 0.2216], ["Si", 0.3333, 0.6667, 0.2216], ["Si", 0.3333, 0.1667, 0.2216], ["Si", 0.5, 0.5, 0.2216], ["Si", 0.6667, 0.8333, 0.2216], ["Si", 0.5, 1.0, 0.2216], ["Si", 0.6667, 0.3333, 0.2216], ["Si", 0.8333, 0.6667, 0.2216], ["Si", 0.8333, 0.1667, 0.2216], ["C", 0.1667, 0.6667, 0.2355], ["C", 0.3333, 0.0, 0.2355], ["C", 0.1667, 0.1667, 0.2355], ["C", 0.3333, 0.5, 0.2355], ["C", 0.5, 0.8333, 0.2355], ["C", 0.5, 0.3333, 0.2355], ["C", 0.6667, 0.6667, 0.2355], ["C", 0.8333, 0.0, 0.2355], ["C", 0.6667, 0.1667, 0.2355], ["C", 0.8333, 0.5, 0.2355], ["C", 0.0, 0.8333, 0.2355], ["C", 0.0, 0.3333, 0.2355], ["H", 0.1667, 0.6667, 0.2591], ["H", 0.3333, 0.0, 0.2591], ["H", 0.1667, 0.1667, 0.2591], ["H", 0.3333, 0.5, 0.2591], ["H", 0.5, 0.8333, 0.2591], ["H", 0.5, 0.3333, 0.2591], ["H", 0.6667, 0.6667, 0.2591], ["H", 0.8333, 0.0, 0.2591], ["H", 0.6667, 0.1667, 0.2591], ["H", 0.8333, 0.5, 0.2591], ["H", 0.0, 0.8333, 0.2591], ["H", 0.0, 0.3333, 0.2591], ["O", 0.3298, 0.2066, 0.9644], ["O", 0.6621, 0.316, 0.9629], ["O", 0.1603, 0.172, 0.8366], ["Ti", 0.5463, 0.3877, 0.7247], ["Y", 0.5188, 0.8511, 0.6644], ["Y", 0.0619, 0.8797, 0.6752], ["O", 0.3965, 0.6047, 0.7493], ["O", 0.345, 0.7912, 0.6953], ["Ti", 0.0336, 0.7926, 0.8833], ["Ti", 0.0635, 0.3186, 0.7149], ["Y", 0.814, 0.4253, 0.6748], ["O", 0.9782, 0.2697, 0.8534], ["O", 0.3274, 0.6343, 0.962], ["O", 0.1428, 0.4264, 0.9147], ["O", 0.0951, 0.3435, 0.7546], ["O", 0.746, 0.3893, 0.8243], ["O", 0.4292, 0.2827, 0.7562], ["O", 0.9824, 0.4904, 0.6397], ["O", 0.8513, 0.7643, 0.8792], ["Y", 0.2913, 0.8574, 0.7341], ["Y", 0.8072, 0.3091, 0.8675], ["O", 0.0323, 0.4611, 0.7996], ["O", 0.8322, 0.6631, 0.6405], ["Ti", 0.5131, 0.5763, 0.7829], ["Ti", 0.133, 0.0121, 0.8176], ["Ti", 0.6973, 0.669, 0.668], ["O", 0.489, 0.0093, 0.6397], ["O", 0.531, 0.5098, 0.9637], ["O", 0.8866, 0.2804, 0.7026], ["O", 0.8272, 0.1763, 0.9649], ["O", 0.3403, 0.3371, 0.8972], ["O", 0.9874, 0.6329, 0.8536], ["Y", 0.4056, 0.9813, 0.8681], ["Y", 0.7847, 0.5028, 0.9344], ["Y", 0.2491, 0.0134, 0.9377], ["O", 0.1536, 0.3315, 0.639], ["O", 0.8235, 0.8571, 0.7494], ["O", 0.572, 0.4959, 0.8104], ["Y", 0.8778, 0.0583, 0.6715], ["Ti", 0.2293, 0.5335, 0.7691], ["O", 0.476, 0.9991, 0.9626], ["O", 0.6909, 0.8575, 0.9613], ["O", 0.1695, 0.8176, 0.9642], ["O", 0.0689, 0.1547, 0.7058], ["O", 0.5354, 0.6633, 0.6867], ["Y", 0.4473, 0.1517, 0.6697], ["O", 0.1655, 0.9049, 0.8461], ["O", 0.9865, 0.6648, 0.9134], ["O", 0.6195, 0.5689, 0.7487], ["Y", 0.1031, 0.2072, 0.8832], ["O", 0.9936, 0.4885, 0.9624], ["O", 0.9142, 0.6336, 0.7913], ["O", 0.2589, 0.8462, 0.9018], ["O", 0.4531, 0.1516, 0.9097], ["Y", 0.499, 0.2563, 0.8026], ["O", 0.6056, 0.2569, 0.707], ["Y", 0.6958, 0.1649, 0.7363], ["O", 0.6293, 0.1754, 0.7833], ["O", 0.3874, 0.8512, 0.8287], ["O", 0.8377, 0.8251, 0.6893], ["Y", 0.1758, 0.6591, 0.9327], ["Y", 0.3311, 0.4239, 0.9425], ["Y", 0.1642, 0.6345, 0.6685], ["O", 0.1935, 0.4737, 0.6955], ["Ti", 0.9801, 0.3019, 0.9375], ["O", 0.6906, 0.8342, 0.6398], ["O", 0.3285, 0.1947, 0.6389], ["O", 0.7019, 0.5344, 0.6956], ["Y", 0.6424, 0.1276, 0.9323], ["Y", 0.7876, 0.6216, 0.8388], ["O", 0.0892, 0.8689, 0.7419], ["O", 0.1281, 0.3128, 0.9661], ["O", 0.0022, 0.6545, 0.6955], ["O", 0.9325, 0.1319, 0.9168], ["Y", 0.0419, 0.2577, 0.8091], ["O", 0.5234, 0.9331, 0.7498], ["O", 0.6381, 0.0951, 0.8803], ["O", 0.8031, 0.424, 0.7503], ["O", 0.842, 0.3355, 0.9156], ["O", 0.6206, 0.7702, 0.7905], ["O", 0.2807, 0.0428, 0.7929], ["O", 0.8111, 0.0676, 0.7962], ["O", 0.3095, 0.4883, 0.7994], ["Y", 0.151, 0.7164, 0.8179], ["O", 0.5338, 0.5225, 0.6384], ["O", 0.0051, 0.9964, 0.6406], ["O", 0.8382, 0.6879, 0.9626], ["O", 0.6519, 0.3223, 0.6407], ["Ti", 0.4799, 0.2956, 0.8851], ["O", 0.2199, 0.7009, 0.7714], ["Y", 0.5633, 0.9498, 0.7971], ["Y", 0.1949, 0.1045, 0.7416], ["Ti", 0.8558, 0.4446, 0.7896], ["O", 0.0902, 0.9866, 0.9022], ["O", 0.4012, 0.3289, 0.6996], ["Y", 0.8682, 0.8938, 0.933], ["O", 0.6698, 0.4377, 0.8864], ["O", 0.3417, 0.6551, 0.6395], ["O", 0.0311, 0.9987, 0.9645], ["O", 0.0548, 0.0792, 0.7821], ["O", 0.1678, 0.8232, 0.6408], ["O", 0.9208, 0.8599, 0.8168], ["O", 0.6788, 0.9831, 0.6996], ["Ti", 0.8579, 0.9286, 0.7861], ["Y", 0.3415, 0.4352, 0.6654], ["O", 0.2724, 0.0197, 0.7016], ["Y", 0.6061, 0.786, 0.7291], ["Y", 0.8786, 0.6748, 0.7378], ["O", 0.8194, 0.1597, 0.6392], ["O", 0.4478, 0.1987, 0.8502]]}, "definitions": "The barrier for holes is the channel's valence edge less the insulator's, and that for electrons is the insulator's conduction edge less the channel's. By our own rule, the glass's valence edge passes over one filled level for every 20 anions, which in oxides usually puts it 0.2 to 0.7 eV under the highest, and with nitrogen can put it further. Its conduction edge passes over up to as many empty levels that are spread over fewer than ten atoms.", "notes_on_the_results": {"known_limit": "Against 12 measured cases on GaN and SiC, ten of this method's conduction edges were within about 0.8 eV, as often high as low. MgO's was about 3 eV too low, and that of an oxide of Al and Ti 1.5 eV too high. So a change in the barrier for electrons between insulators was no better than predicting none. "}, "run_times": ["r²SCAN and HSE06 on the channel's crystal (8 atoms): 8 s on 16 vCPUs (Intel Xeon).", "melt, quench and vibrations of the glass with PET-MAD, 6 runs (98 atoms): 1,587 to 1,662 s each on 4 vCPUs (AMD EPYC).", "r²SCAN relaxation of the glass in the DFT code, 6 runs (98 atoms): 84 to 285 s each on 16 vCPUs (AMD EPYC).", "levels of the glass in the DFT code, once with HSE06 and twice with dielectric-dependent PBE0, 6 runs (98 atoms): 215 to 351 s each on 16 vCPUs (AMD EPYC).", "melt and quench of the insulator on the channel with PET-MAD, 10 runs (278 atoms): 615 to 1,446 s each on 16 vCPUs (AMD EPYC, Intel Xeon).", "r²SCAN relaxation of the stack in the DFT code, 10 runs (374 atoms): 202 to 395 s each on 16 vCPUs (AMD EPYC)."]}